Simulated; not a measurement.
{"formula": "Cu2FeSiS4", "space_group": "Pmn2_1", "property": "altermagnetism and spin splitting", "method": {"name": "r²SCAN", "program": "dft", "known_error": "Its classing of a given order agreed with a second analysis for all 137 antiferromagnets in our tests, so it is as sure as the calculated order and structure."}, "notes": ["In the calculated order, spins are opposed in half of the Fe–Fe pairs at 5.18 Å and in all at 6.11 Å. The real crystal's pattern can be another.", "The remaining notes are on the crystal's structure and ground state.", "r²SCAN can choose the wrong magnetic order, or give one to a crystal that really has none."], "caution": "The crystal's structure or ground state is in some doubt; see the notes after the results.", "values": {"is_altermagnet": false, "largest_spin_moment_within_a_sphere_μB": 3.21, "best_other_order_less_best_altermagnet_meV_per_magnetic_atom": -7.3}, "measured": ["Measured: ordered moment 2.9 μB (for Fe, give or take 0.1, at 2 K, by neutron diffraction, on a powder).", "Measured: ordered moment 2.9 μB (for Fe, 2 K, neutron powder diffraction)."], "structure": {"cell": {"a": 7.388, "b": 6.343, "c": 6.106}, "sites": [["Cu", "4b", 0.2483, 0.1737, 0], ["Fe", "2a", 0, 0.3442, 0.4879], ["Si", "2a", 0, 0.6707, 0.9896], ["S", "2a", 0, 0.3523, 0.8717], ["S", "2a", 0, 0.6789, 0.3422], ["S", "4b", 0.2372, 0.832, 0.8726]], "relaxed_in": "r²SCAN", "starting_structure": "a calculated one from the Materials Project"}, "ground_state": {"method": "r²SCAN", "program": "dft", "energy_above_hull_meV_per_atom": 0, "magnetic_order": "antiferromagnetic"}, "notes_on_the_results": {"notes": ["It isn't an altermagnet, since a translation takes one spin's atoms to the other's, which makes the two spins' bands the same at every k-point. Of the orders that were searched, the best altermagnet lies 7.3 meV per Fe higher. That compares the best order of each sort on the structure and k-points of the search's rougher runs, and so leaves out what each gains by relaxing.", "The remaining notes are on the crystal's structure and ground state.", "Without a U, the gap in r²SCAN of a compound with moments on an open d shell can be several times too narrow."]}}